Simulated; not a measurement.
{"material": "amorphous SiO₂/largely crystalline HfO₂ with an oxide layer of 50% Ge and 50% Zr", "family": "dipole layers between amorphous silica and largely crystalline hafnia", "design": {"dopant": "Ge", "codopant": "Zr", "share": 50}, "added_cations_1e14_per_cm2": {"Ge": 3.63, "Zr": 3.63}, "method": "Learned potentials made this structure. NEP89 quenched the two films, and PET-MAD relaxed them, and then, with every mass set to 25 u, melted the middle of the stack at 5000 K, held it at 3200 K for 4.5 ps, cooled it to 1400 K in 9 ps and then to 100 K, and relaxed it. r²SCAN at 500 eV (PAW, Γ point, dipole correction) then relaxed it for up to 12 steps, towards 0.12 eV/Å. Atoms tagged 0 stayed where the potentials put them, and those tagged 2 moved as one body. The undoped stacks' and crystalline oxides' values were calculated beforehand in the DFT code, with the same PAW files. A threshold shift is the vacuum step of a blank, which is the same stack with a layer of HfO₂, less this stack's.", "check_against_measurements": "This method missed its check: for six elements, differences between mean shifts were 0.32 V off, where 0.25 was allowed and predicting no change gives 0.44. That supports a large change's direction, and not its size. The other quantities are unchecked. No measured shift was compared for Ge. No measured shift was compared for Zr.", "limits": "There is no silicon channel, gate metal or fixed charge, and the layer was put at the interface by hand. The potentials have no explicit long-range electrostatics. PET-MAD's energies favour large dipoles more than r²SCAN's do, so it probably exaggerates differences between layers. The slab's free faces can set its gap. The melt's height is fixed by an assumed volume for each oxide, which the added thickness mostly repeats.", "note": "This is one small glass. Its step scatters from glass to glass by 0.6 to 1.2 V, depending on the layer, so only the mean of many is a prediction. A state's shares are as the DFT code divides it among the atoms, and another division would give other shares.", "zero_of_the_shifts": "The blank only adds HfO₂ to HfO₂, which should shift nothing, yet its vacuum step lies 0.26 ± 0.05 V from that of the stack with no layer, for an unknown cause. So the zero of these shifts is unsure by about that much, and those from the blank were mostly more negative than the measured ones. This layer's mean shift is negative from the blank and positive from the stack with no layer, so the calculation doesn't show which way it moves a threshold.", "threshold_shift_of_all_cells_V": {"mean": -0.046, "standard_error": 0.062, "cells": 127, "mean_from_the_stack_with_no_layer": 0.218}, "r2SCAN": {"vacuum_step_hafnia_less_silica_eV": -1.095, "slab_gap_eV": 4.316, "highest_filled_state_shares": {"O": 0.95, "Si": 0.0, "Hf": 0.03, "Zr": 0.01, "Ge": 0.01}, "lowest_empty_state_shares": {"O": 0.55, "Si": 0.01, "Hf": 0.19, "Zr": 0.04, "Ge": 0.2}, "threshold_shift_V": 0.119, "largest_force_left_eV_per_angstrom": 0.082, "dopants": {"Ge": {"effective_coordination_number": 4.12, "oxygen_bond_angstrom": 1.774, "share_of_its_oxygens_on_Si": 0.12, "share_of_its_oxygens_on_Hf": 0.62}, "Zr": {"effective_coordination_number": 4.07, "oxygen_bond_angstrom": 2.016, "share_of_its_oxygens_on_Si": 0.0, "share_of_its_oxygens_on_Hf": 0.5}}, "Si_O_Si_bridges": 47, "oxygens_on_one_Si": 2, "O_O_bonds": 0}, "structure_from_the_learned_potentials": {"cell_angstrom": [10.5, 10.5, 29.0], "elements": "O O O O O O Si O Si Si Si O O O O O Si Si Si O O O O O O Si Si Si O O O Si O O O O Si O O O O Si O O O O Si Si O O Si Si O O Si O O O O O Si Si Si Si O O O Si O O O Si O O Hf O O Hf O Hf O O O Hf O Hf O O O O Hf O Hf Hf Hf Hf O O O O O O Hf O O O Hf O Hf O O O O Hf O O Hf Hf O O O Hf O O Hf O Hf O O O Hf Hf O O O Hf Hf O O O O Hf O O O O Zr O O Zr Zr Ge O O O O O O O O O Ge O O O Ge Ge Zr", "tags": "101110011011010001010010011000100001011110010000100011110011111001010101211122122221221112212111211211222111121122221212211221122111221221112221111111111111111111111111", "positions_angstrom": [[7.775, 2.62, 9.625], [5.072, 6.774, 6.332], [5.729, 5.886, 9.74], [7.901, 4.36, 11.507], [1.37, 8.398, 11.631], [7.881, 7.636, 5.995], [1.552, 8.604, 6.337], [5.817, 8.437, 10.489], [4.139, 5.637, 9.611], [4.148, 9.952, 6.17], [8.125, 0.042, 11.551], [3.429, 7.017, 10.125], [2.979, 3.093, 6.239], [3.624, 2.237, 12.442], [3.766, 5.393, 8.062], [9.77, 1.144, 8.426], [4.413, 2.364, 6.471], [5.538, 8.92, 12.006], [8.202, 1.289, 8.83], [3.729, 4.314, 10.499], [1.189, 4.68, 7.821], [5.832, 3.13, 6.163], [1.779, 0.413, 11.932], [2.469, 7.542, 7.202], [9.342, 5.638, 5.274], [2.018, 7.077, 10.963], [3.367, 0.713, 11.744], [9.357, 4.074, 5.72], [6.7, 7.83, 8.186], [0.802, 9.751, 7.201], [1.023, 6.536, 9.823], [0.252, 5.694, 8.682], [4.373, 0.968, 5.622], [9.897, 6.681, 7.682], [2.63, 5.498, 5.739], [8.015, 6.824, 10.41], [3.447, 0.871, 8.624], [7.006, 9.624, 12.339], [0.624, 9.872, 9.76], [5.79, 2.952, 11.388], [9.913, 5.789, 12.098], [7.42, 2.819, 6.443], [1.883, 1.278, 8.44], [4.515, 4.823, 12.931], [0.444, 3.66, 5.632], [4.423, 2.023, 8.059], [1.805, 4.212, 6.364], [0.62, 0.262, 8.44], [5.884, 2.593, 14.747], [3.784, 10.035, 7.762], [9.432, 7.019, 6.141], [6.34, 7.835, 6.609], [4.405, 10.081, 12.305], [9.66, 4.906, 9.595], [6.607, 7.259, 9.702], [2.511, 6.315, 12.306], [8.34, 2.939, 5.034], [7.462, 1.465, 7.376], [3.496, 6.598, 14.717], [3.751, 0.754, 10.187], [4.406, 3.622, 11.819], [8.877, 5.496, 10.892], [3.896, 6.353, 13.128], [3.541, 6.37, 6.787], [8.438, 3.956, 7.118], [7.892, 0.062, 9.9], [2.795, 9.296, 5.464], [7.38, 2.886, 11.168], [5.598, 9.187, 6.045], [9.66, 10.058, 11.902], [0.24, 7.899, 5.598], [0.685, 9.83, 11.363], [7.806, 3.092, 21.947], [8.676, 8.798, 16.296], [2.156, 6.486, 19.826], [1.184, 8.671, 19.664], [7.806, 10.093, 21.948], [3.967, 1.338, 22.445], [1.19, 1.357, 20.296], [1.302, 6.587, 23.54], [7.85, 1.34, 23.905], [10.334, 6.589, 22.146], [10.333, 3.089, 22.148], [7.551, 3.142, 19.775], [2.597, 4.838, 23.916], [1.302, 3.087, 23.54], [1.2, 8.51, 16.759], [4.651, 5.146, 16.467], [9.023, 1.323, 20.314], [7.849, 4.839, 23.903], [6.557, 3.086, 23.534], [3.685, 8.03, 20.169], [9.22, 4.838, 22.432], [2.415, 3.111, 19.886], [4.86, 4.759, 18.494], [7.729, 10.153, 19.856], [0.156, 1.337, 23.96], [1.154, 4.7, 20.208], [1.066, 3.056, 18.321], [5.41, 1.336, 23.966], [0.309, 5.065, 16.734], [9.29, 10.248, 18.291], [1.303, 10.086, 23.54], [0.155, 4.838, 23.962], [2.556, 6.591, 21.959], [6.734, 10.406, 17.904], [10.301, 4.664, 18.61], [8.877, 4.925, 20.197], [5.053, 1.416, 18.553], [10.332, 10.087, 22.149], [2.837, 0.164, 14.851], [3.768, 1.378, 20.293], [5.08, 10.087, 22.153], [6.556, 6.586, 23.534], [2.597, 1.341, 23.917], [5.409, 8.336, 23.965], [8.014, 6.766, 16.062], [9.22, 1.338, 22.433], [4.172, 8.187, 16.989], [2.555, 3.092, 21.957], [7.807, 6.591, 21.947], [7.503, 6.674, 19.787], [6.426, 4.872, 19.89], [2.597, 8.34, 23.914], [3.969, 8.337, 22.443], [8.86, 8.372, 20.252], [10.316, 8.301, 18.137], [5.409, 4.837, 23.965], [7.849, 8.339, 23.902], [1.599, 0.35, 17.999], [2.392, 10.215, 19.878], [10.43, 1.464, 18.758], [0.155, 8.336, 23.962], [5.08, 3.087, 22.153], [3.724, 4.845, 20.31], [6.557, 10.086, 23.535], [9.22, 8.337, 22.432], [7.958, 1.608, 12.014], [8.574, 6.877, 18.07], [6.244, 3.05, 18.133], [5.081, 6.586, 22.151], [3.967, 4.837, 22.444], [2.555, 10.093, 21.958], [3.766, 3.033, 18.395], [6.261, 7.342, 15.348], [4.061, 9.943, 18.638], [2.097, 5.031, 15.96], [2.751, 3.231, 15.573], [1.121, 5.034, 14.217], [7.632, 3.138, 15.47], [3.99, 1.892, 14.981], [8.11, 10.337, 16.811], [6.338, 8.601, 19.864], [5.722, 6.756, 18.428], [4.953, 7.562, 12.754], [6.494, 1.324, 20.056], [7.567, 4.867, 16.387], [9.245, 6.584, 14.608], [2.891, 5.816, 18.098], [8.439, 1.296, 15.997], [8.94, 3.81, 14.134], [4.777, 6.81, 16.01], [9.022, 2.989, 18.368], [0.389, 6.577, 18.88], [4.384, 0.969, 16.676], [4.876, 8.305, 18.832], [9.954, 5.223, 13.791], [2.756, 9.84, 16.604]]}, "structure_after_r2SCAN": {"cell_angstrom": [10.5, 10.5, 29.0], "elements": "O O O O O O Si O Si Si Si O O O O O Si Si Si O O O O O O Si Si Si O O O Si O O O O Si O O O O Si O O O O Si Si O O Si Si O O Si O O O O O Si Si Si Si O O O Si O O O Si O O Hf O O Hf O Hf O O O Hf O Hf O O O O Hf O Hf Hf Hf Hf O O O O O O Hf O O O Hf O Hf O O O O Hf O O Hf Hf O O O Hf O O Hf O Hf O O O Hf Hf O O O Hf Hf O O O O Hf O O O O Zr O O Zr Zr Ge O O O O O O O O O Ge O O O Ge Ge Zr", "tags": "101110011011010001010010011000100001011110010000100011110011111001010101211122122221221112212111211211222111121122221212211221122111221221112221111111111111111111111111", "positions_angstrom": [[7.778, 2.623, 9.621], [5.072, 6.774, 6.332], [5.75, 5.891, 9.734], [7.94, 4.365, 11.516], [1.395, 8.397, 11.611], [7.881, 7.636, 5.995], [1.552, 8.604, 6.337], [5.856, 8.452, 10.478], [4.159, 5.646, 9.605], [4.148, 9.952, 6.17], [8.161, 0.053, 11.548], [3.456, 7.037, 10.096], [2.979, 3.093, 6.239], [3.661, 2.249, 12.426], [3.766, 5.393, 8.062], [9.77, 1.144, 8.426], [4.413, 2.364, 6.471], [5.59, 8.932, 11.995], [8.202, 1.289, 8.83], [3.757, 4.324, 10.493], [1.189, 4.68, 7.821], [5.832, 3.13, 6.163], [1.816, 0.409, 11.938], [2.469, 7.542, 7.202], [9.342, 5.638, 5.274], [2.049, 7.081, 10.946], [3.4, 0.718, 11.748], [9.357, 4.074, 5.72], [6.7, 7.83, 8.186], [0.802, 9.751, 7.201], [1.054, 6.53, 9.806], [0.252, 5.694, 8.682], [4.373, 0.968, 5.622], [9.897, 6.681, 7.682], [2.63, 5.498, 5.739], [8.039, 6.826, 10.413], [3.447, 0.871, 8.624], [7.052, 9.63, 12.34], [0.648, 9.881, 9.763], [5.823, 2.964, 11.39], [9.989, 5.799, 12.062], [7.42, 2.819, 6.443], [1.883, 1.278, 8.44], [4.561, 4.838, 12.919], [0.444, 3.66, 5.632], [4.423, 2.023, 8.059], [1.805, 4.212, 6.364], [0.62, 0.262, 8.44], [6.013, 2.66, 14.651], [3.784, 10.035, 7.762], [9.432, 7.019, 6.141], [6.34, 7.835, 6.609], [4.453, 10.088, 12.284], [9.667, 4.902, 9.589], [6.633, 7.259, 9.704], [2.585, 6.35, 12.293], [8.34, 2.939, 5.034], [7.462, 1.465, 7.376], [3.604, 6.656, 14.709], [3.762, 0.753, 10.184], [4.438, 3.634, 11.811], [8.911, 5.503, 10.898], [3.965, 6.375, 13.119], [3.541, 6.37, 6.787], [8.438, 3.956, 7.118], [7.905, 0.064, 9.902], [2.795, 9.296, 5.464], [7.411, 2.897, 11.169], [5.598, 9.187, 6.045], [9.694, 10.071, 11.898], [0.24, 7.899, 5.598], [0.718, 9.836, 11.364], [8.002, 3.204, 21.918], [8.825, 8.832, 16.347], [2.349, 6.591, 19.807], [1.354, 8.823, 19.629], [8.002, 10.206, 21.919], [4.164, 1.451, 22.415], [1.369, 1.485, 20.269], [1.498, 6.7, 23.51], [8.046, 1.453, 23.875], [10.53, 6.702, 22.116], [10.529, 3.202, 22.118], [7.733, 3.241, 19.754], [2.793, 4.95, 23.886], [1.499, 3.2, 23.511], [1.342, 8.647, 16.777], [4.813, 5.228, 16.436], [9.212, 1.428, 20.281], [8.046, 4.952, 23.874], [6.753, 3.199, 23.505], [3.873, 8.132, 20.142], [9.416, 4.951, 22.403], [2.591, 3.234, 19.856], [5.044, 4.848, 18.458], [7.911, 10.274, 19.826], [0.352, 1.45, 23.931], [1.335, 4.813, 20.201], [1.235, 3.2, 18.292], [5.606, 1.449, 23.936], [0.441, 5.25, 16.736], [9.472, 10.381, 18.244], [1.499, 10.199, 23.511], [0.352, 4.951, 23.932], [2.752, 6.704, 21.929], [6.911, 10.511, 17.879], [10.462, 4.802, 18.613], [9.054, 5.03, 20.198], [5.221, 1.527, 18.52], [10.528, 10.2, 22.12], [2.979, 0.259, 14.821], [3.952, 1.496, 20.259], [5.277, 10.2, 22.123], [6.752, 6.699, 23.504], [2.793, 1.454, 23.888], [5.605, 8.449, 23.936], [8.158, 6.811, 16.045], [9.416, 1.451, 22.403], [4.317, 8.274, 16.955], [2.751, 3.205, 21.928], [8.003, 6.704, 21.918], [7.672, 6.768, 19.769], [6.607, 4.973, 19.858], [2.794, 8.452, 23.885], [4.165, 8.45, 22.414], [9.054, 8.485, 20.183], [10.448, 8.381, 18.152], [5.606, 4.95, 23.936], [8.045, 8.452, 23.873], [1.809, 0.506, 17.972], [2.572, 10.341, 19.851], [10.626, 1.592, 18.724], [0.351, 8.449, 23.933], [5.277, 3.2, 22.123], [3.911, 4.962, 20.272], [6.753, 10.199, 23.505], [9.416, 8.45, 22.403], [7.993, 1.618, 12.009], [8.755, 6.859, 18.057], [6.418, 3.152, 18.113], [5.277, 6.699, 22.122], [4.164, 4.95, 22.415], [2.751, 10.206, 21.929], [3.938, 3.14, 18.358], [6.407, 7.412, 15.33], [4.243, 10.041, 18.61], [2.224, 5.113, 15.961], [2.862, 3.307, 15.565], [1.245, 5.117, 14.213], [7.762, 3.188, 15.395], [4.116, 1.981, 14.968], [8.285, 10.409, 16.79], [6.525, 8.71, 19.833], [5.898, 6.861, 18.4], [5.034, 7.567, 12.738], [6.671, 1.426, 20.025], [7.699, 4.914, 16.311], [9.34, 6.641, 14.546], [3.047, 5.902, 18.064], [8.568, 1.359, 15.942], [9.112, 3.837, 14.09], [4.912, 6.894, 15.982], [9.194, 3.106, 18.35], [0.57, 6.7, 18.924], [4.542, 1.069, 16.65], [5.057, 8.412, 18.805], [10.082, 5.277, 13.767], [2.901, 9.927, 16.58]]}, "run_times": ["melt and quench of 2 cells with the learned potential PET-MAD, 64 runs (168 atoms): 2,109 to 6,136 s each on 4 vCPUs (AMD EPYC, Intel Xeon).", "r²SCAN relaxation, 128 runs (168 atoms): 109 to 1,569 s each on 16 vCPUs (AMD EPYC, Intel Xeon).", "HSE06 single point, 4 runs (168 atoms): 424 to 1,477 s each on 16 vCPUs (AMD EPYC, Intel Xeon)."]}